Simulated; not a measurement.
{"film": "amorphous In–Ga–Zn oxide (In:Ga:Zn = 1:2:1)", "defect": "one H in an oxygen vacancy", "method": "Plane-wave PAW DFT in VASP 6.6.1, with the potentials In_d, Ga_d_GW, Zn, O and H, at 450 eV, in a periodic amorphous cell of about 72 metal atoms, made self-consistent at the one k-point (¼, ¼, ¼). Each run begins with a rough one in PBEsol, which in a charged cell gives a BRMIX warning, as it starts from neutral atoms. Every run is a single point at a structure that r²SCAN relaxed in our DFT code, in a cell that a learned potential had quenched. A defect's structure is a minimum from a search about one site. It needn't be the lowest there, nor its charge the stable one. The cell has one defect for about 100 O, and a uniform background cancels any charge. Its O are matched to the perfect film's by the least movement, which also names any vacant site, and a distance from the defect is from the nearest of that site and its H. r²SCAN and LAK are meta-GGAs, and HSE06 is a screened hybrid. A shift is a core electron's binding energy, as XPS sees it, less its element's mean in the perfect cell. An initial-state shift has no hole, and is that of the depth of r²SCAN's 1s level, for the metals too. A shift with the hole comes from the cost in total energy of taking an electron from one atom's O 1s, In 3d, Ga 2p or Zn 2p shell and out of the cell, while the valence electrons relax, without spin, and the atoms and the other core electrons are held. That cost less the 1s level's depth is set against its mean over eight O, or two atoms of that metal, drawn at random from the perfect cell, and the difference is added to the initial-state shift. A defect's cell is aligned with the perfect one on the levels of the half of the atoms that lie furthest from the defect. The atoms described are any hydroxyl's O, the nearest metal to any H on metal and, where electrons are trapped, the nearby metal or pair of metals whose spheres gain most s electrons in r²SCAN. Beside an H, those must also match the metals that hold the electrons in our DFT code. If that leaves no O or no metal, the most changed one is added, which is that within 4 Å whose 1s level the defect moves most, up or down. In, Ga and Zn count as bonded to O within 2.65, 2.35 and 2.5 Å, and to H within 2.45, 2.2 and 2.25, and H to O within 1.3.", "film's_making": "The film is modelled by 8 cubic, periodic and stoichiometric cells of 171 atoms, with no surface and no hydrogen of their own. A learned potential cooled each from a melt, at 10 K/ps from 1,900 to 700 K, at no pressure. r²SCAN relaxed the cells to zero pressure, though a cube keeps a shear stress of about 1 GPa, and aged them: it put a vacancy (neutral, and +2) or a proton at each O, or a hydride beside each metal atom, relaxed, undid that and relaxed again, and kept any form that was over 0.04 eV lower with no O–O or metal–metal bond. A wider search can still find lower ones. A sputtered or ALD film isn't made so, and its structure may differ.", "known_errors": "An initial-state shift can have the wrong sign beside a defect: in our first 450 or so defects, r²SCAN's hole added 0.4 to 1.0 eV at a hydroxyl, and took 0.3 to 1.0 eV from a metal with trapped electrons, 0.2 ± 0.1 from a hydride's metal and 0.1 ± 0.2 from an O beside a vacancy. Beside a charged defect that was alone, with no free carriers, the shifts would be roughly 0.2 eV higher for each positive charge and lower for each negative one, which can be 100% of them, and that isn't added. The few drawn atoms leave the zero of the shifts with a hole unsure by about 0.04 eV, or 8% of a shift of 0.5 eV. In five defects' cells, a cutoff of 600 eV or four k-points moved r²SCAN's shifts by at most 0.01 eV, or 2% of their mean size. Between gases, such shifts were within about 5% of those of PySCF with all electrons, though each metal had only two or three gases. No larger cell was tried, and no second code has repeated a film.", "lab_check": "Against hydroxyls' measured O 1s shifts in eight crystalline hydroxides and oxyhydroxides, r²SCAN's were 14% (0.16 eV) off on average, mostly too small, which passes our bar of 25%. LAK's and HSE06's were 12% off. In amorphous InGaZnO₄, ZnGa₂O₄ and ZnAl₂O₄, seven separations of O 1s from a metal's line, less the same in that metal's own oxide, were 92% (0.23 eV) off in r²SCAN, which misses that bar, though the sources themselves scatter by 0.1 to 0.3 eV. The shifts of metal–metal bonds in GaSe and InSe had the right sign and were 33% too small, but are too few for a test. No shift at a vacancy or a hydride was checked.", "series": "XPS shifts: single H atoms in oxygen vacancies in amorphous In–Ga–Zn oxide (In:Ga:Zn = 1:2:1)", "cell": {"name": "cell 7, site 89", "atoms_with_no_defect": "In18 Ga36 Zn18 O99", "side_Å": 12.81, "film's_density_g/cm³": 5.66}, "charge": "+1", "hydrogen_is": "H on metal", "metals_about_the_vacant_site_in_the_perfect_film": "In2Ga", "atoms_within_4_Å_of_the_defect_or_described_below,_by_their_numbers_in_this_cell,_xyz_in_Å": "the vacant site: -0.19 -0.10 -0.09; H 170: 0.00 0.00 0.00; Ga 28: 1.52 0.57 0.21; In 12: -2.06 0.64 0.95; In 16: -0.27 -1.45 -1.97; O 164: 0.11 -2.78 -0.27; O 159: 1.26 1.91 1.54; O 91: -2.32 -1.55 1.04; O 146: 1.98 1.85 -1.04; Zn 54: -0.75 -2.52 1.58; O 89: -0.34 0.51 -3.04; O 74: -2.47 -1.35 -1.68; O 109: 1.88 -1.12 -2.13; O 130: 2.94 -0.50 0.68; O 169: -2.70 1.64 -0.80; O 167: -1.36 1.41 2.68; O 95: 1.05 -2.43 2.17; In 6: -1.84 1.95 -2.71; Ga 29: -3.16 -2.52 -0.39; Zn 64: 3.46 -1.37 -0.99; Zn 63: 1.74 1.23 3.28; Zn 69: 2.33 3.14 0.42; O 119: -1.24 3.69 0.79; Ga 51: 1.79 -3.46 0.86", "atoms": [{"line": "O 1s of atom 169", "is": "the most changed O within 4 Å", "neighbours_(and_how_many_O_each_metal_has)": "Ga at 1.85 Å (4 O), In at 2.12 Å (5 O), In at 2.12 Å (4 O)", "from_the_defect_Å": 3.14, "in_the_perfect_film": "Ga at 1.83 Å (4 O), In at 2.10 Å (5 O), In at 2.16 Å (5 O)", "moved_from_there_Å": 0.07, "initial-state_shift_in_r²SCAN_eV": 0.17, "of_which_the_change_from_the_perfect_film_eV": 0.32, "shift_with_the_hole_eV": {"r²SCAN": 0.04, "LAK": 0.05, "HSE06": 0.07}}, {"line": "Ga 2p of atom 28", "is": "the nearest metal to an H on metal", "neighbours": "O at 1.84, 1.85 and 1.91 Å; H at 1.64 Å; nearest metal Zn at 2.71 Å", "from_the_defect_Å": 1.64, "in_the_perfect_film": "O at 1.82, 1.85, 1.86 and 1.93 Å; nearest metal Zn at 2.68 Å", "moved_from_there_Å": 0.05, "initial-state_shift_in_r²SCAN_eV": 0.36, "of_which_the_change_from_the_perfect_film_eV": 0.46, "shift_with_the_hole_eV": {"r²SCAN": 0.2, "LAK": 0.18, "HSE06": 0.2}}], "other_atoms_within_4_Å": {"columns": "the atom (and its neighbours), its distance from the defect in Å, its initial-state shift in r²SCAN, and the change in that from the perfect film, in eV", "rows": ["In 12 (4 O and 1 H, was 5 O) 2.26 0.63 0.56", "In 16 (5 O, was 6 O) 2.31 0.34 0.47", "O 164 (In2GaZn) 2.70 -0.24 0.21", "O 159 (InGaZn2) 2.76 0.19 0.01", "O 91 (InGaZn2) 2.81 0.75 0.31", "O 146 (Ga2Zn) 2.90 -0.20 0.11", "Zn 54 (4 O) 2.99 0.03 0.10", "O 89 (In2Ga) 3.01 -0.03 0.27", "O 74 (InGa2) 3.04 0.04 0.25", "O 109 (InGaZn) 3.05 -0.17 0.17", "O 130 (InGaZn) 3.06 -0.08 0.07", "O 167 (In2Zn) 3.32 -0.39 0.19", "O 95 (Ga2Zn) 3.42 0.30 0.07", "In 6 (5 O) 3.71 0.02 0.18", "Ga 29 (4 O) 3.84 0.25 0.20", "Zn 64 (4 O) 3.85 -0.11 0.07", "Zn 63 (4 O) 3.91 -0.17 -0.04", "Zn 69 (4 O) 3.94 0.20 -0.04", "O 119 (InGaZn) 3.97 -0.17 -0.01", "Ga 51 (5 O) 3.99 0.19 0.13"]}, "initial-state_shifts_in_r²SCAN_of_the_cell's_98_O": {"mean_change_from_the_perfect_film_of_the_12_within_4_Å_eV": 0.16, "greatest_eV": {"here": 0.87, "at_the_same_sites_in_the_perfect_film": 0.83}, "number_over_+0.8_eV": {"here": 1, "at_the_same_sites_in_the_perfect_film": 3}}, "rough_addition_to_the_shifts_beside_the_defect_if_it_were_alone,_with_no_background_or_free_carriers,_as_a_point_charge_in_the_film's_calculated_static_permittivity_eV": 0.21, "mean_seconds_for_one_hole_on_16_vCPUs,_with_the_last_two_starting_from_r²SCAN's_orbitals": {"the start in PBEsol": 336, "r²SCAN": 610, "LAK": 644, "HSE06": 3350}, "run_times": ["r²SCAN ground state, with core levels and field gradients, in VASP, 2 runs (171 atoms): 631 to 662 s each on 16 vCPUs (AMD EPYC, Intel Xeon).", "single points with a core hole in r²SCAN, then LAK, then HSE06, in VASP, 2 runs (171 atoms): 4,234 to 5,647 s each on 16 vCPUs (AMD EPYC).", "LAK ground state, with core levels and field gradients, in VASP (171 atoms): 540 s on 16 vCPUs (AMD EPYC).", "HSE06 ground state, with core levels and field gradients, in VASP (171 atoms): 4,450 s on 16 vCPUs (AMD EPYC)."]}